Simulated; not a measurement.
{"formula": "MgAgGa", "space_group": "P-6m2", "property": "plasma frequency and Fermi velocity", "method": {"name": "r²SCAN", "program": "The DFT code and BoltzTraP2 26.3.1", "known_error": "In our tests on 28 metals, its plasma frequencies missed the measured ones by 13% in the median and were mostly too high, most of all in the magnets Fe and FeSn, at 1.7 and 2.6 times the measured."}, "notes": ["BoltzTraP2 interpolated the bands from 704 irreducible k-points. The sums over the Fermi surface are at 300 K, without spin–orbit coupling. The plasma frequency is Drude's, unscreened. All electrons are taken to have one mean free path λ, which isn't calculated. Correlations that make electrons heavier are left out."], "structure": {"cell": {"a": 4.504, "c": 3.079}, "sites": [["Mg", "1a", 0, 0, 0], ["Ag", "1d", "1/3", "2/3", 0.5], ["Ga", "1f", "2/3", "1/3", 0.5]], "relaxed_in": "r²SCAN", "starting_structure": "a calculated one from the Alexandria database"}, "values": {"plasma_frequency_eV": 7.07, "rms_fermi_velocity_1e5_m_per_s": 11.0, "resistivity_times_mean_free_path_1e-16_ohm_m2": 11.4, "lowest_plasma_frequency_eV": 6.67, "highest_plasma_frequency_eV": 7.81, "resistivity_times_mean_free_path_along_best_axis_1e-16_ohm_m2": 9.45, "resistivity_times_mean_free_path_along_worst_axis_1e-16_ohm_m2": 12.7}, "ground_state": {"method": "r²SCAN", "program": "dft", "energy_above_hull_meV_per_atom": 18, "magnetic_order": "none"}, "notes_on_the_results": {"notes": ["The plasma frequency is 6.67 eV in the ab plane and 7.81 along c, with a root mean square of 7.07. On their own k-mesh, these sums have 0.28 states per eV and atom at the Fermi level.", "The resistivity times λ is 12.7 × 10⁻¹⁶ Ω m² in the ab plane and 9.45 along c, with a harmonic mean of 11.4.", "The remaining notes are on the crystal's structure and ground state.", "The crystal lies 18 meV per atom above another structure of this formula, one built by analogy with a form of MgAuGa, in space group P-62m."]}, "run_times": {"this_property": ["r²SCAN single point with band energies, 5 runs (3 atoms, 1,053 k-points): from 10 s (bands at 112 k-points) to 18 s (bands at 320 k-points) on 4 vCPUs, summing to 67 s.", "BoltzTraP2, band interpolation and Boltzmann transport, 3 runs (3 atoms, 4 bands): from 5 s (112 irreducible k-points) to 9 s (704 irreducible k-points) on 4 vCPUs (AMD EPYC), summing to 20 s.", "Together these used 5.8 vCPU-minutes."]}}